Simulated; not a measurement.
{"series": "surface segregation, as the face changes (dopant: Sb; its sublattice: anion sites; crystal: InAs; cover: none)", "what_changes": "the face", "about": "These values are gathered from the members' own records, and the series may have further members that aren't given here. A pair of members is compared in the methods that have both. The methods disagree on it if two put it in opposite orders, each by more than any stated margin, and it's otherwise too close to tell if one is within that margin. Signs are counted likewise. A percentage is null where the mean size is within the margin. Agreement between methods doesn't show that they're right.", "quantities": [{"quantity": "the segregation energy from a deep layer to the lowest site in the outermost layer of the atoms that it replaces, with any cover left in place, in eV", "methods_and_checks": ["Plane-wave PAW DFT on slabs in the DFT code, with no zero-point terms. The structures were relaxed with r²SCAN+rVV10, and any other method is a single point on those. This sort of step missed our check against measurements. Against 6 measured segregation enthalpies on Si(001) and Ge(001), r²SCAN+rVV10 was off by 0.29 eV on average (53% of their mean size), and too low in 4. On the same structures the error was 0.30 eV (53%) in HSE06-D3(BJ), 0.26 eV (47%) in rev-vdW-DF2, 0.28 eV (51%) in RPBE. Of 9 differences over 0.3 eV between those cases, r²SCAN+rVV10 had the right sign in 8, and was off by 0.39 eV (72%) on average. The references are all one laboratory's, from growth that may not have reached equilibrium, and no compound was checked. RPBE has no dispersion term, so can put a state that dispersion binds, as it does a large adsorbed molecule, far too high. The methods' agreement is therefore also counted without it. "], "members": [{"member": "(001)-β2(2×4)", "r²SCAN+rVV10": -0.39, "HSE06-D3(BJ)": -0.32, "rev-vdW-DF2": -0.35, "RPBE": -0.4}, {"member": "(110)", "r²SCAN+rVV10": -0.33, "HSE06-D3(BJ)": -0.27, "rev-vdW-DF2": -0.32, "RPBE": -0.33, "ωB97M-V": -0.28}, {"member": "(111)B-2×2", "r²SCAN+rVV10": -0.43, "HSE06-D3(BJ)": -0.33, "rev-vdW-DF2": -0.4, "RPBE": -0.46}], "agreement": {"margin": 0.03, "all methods but RPBE": {"on_each_member's_sign": {"agree": 3, "disagree": 0}, "on_each_pair's_order": {"agree": 1, "disagree": 0, "too_close_to_tell": 2}}, "all methods": {"on_each_member's_sign": {"agree": 3, "disagree": 0}, "on_each_pair's_order": {"agree": 1, "disagree": 0, "too_close_to_tell": 2}}, "HSE06-D3(BJ) against r²SCAN+rVV10": {"on_each_member's_sign": {"agree": 3, "disagree": 0}, "on_each_pair's_order": {"agree": 2, "disagree": 0, "too_close_to_tell": 1}, "mean_difference": 0.0767, "mean_absolute_difference_as_percent_of_the_mean_size": 20.0, "mean_absolute_difference_in_changes_between_members_as_percent_of_their_mean_size": 40.0}, "rev-vdW-DF2 against r²SCAN+rVV10": {"on_each_member's_sign": {"agree": 3, "disagree": 0}, "on_each_pair's_order": {"agree": 2, "disagree": 0, "too_close_to_tell": 1}, "mean_difference": 0.0267, "mean_absolute_difference_as_percent_of_the_mean_size": 7.0, "mean_absolute_difference_in_changes_between_members_as_percent_of_their_mean_size": 30.0}, "RPBE against r²SCAN+rVV10": {"on_each_member's_sign": {"agree": 3, "disagree": 0}, "on_each_pair's_order": {"agree": 3, "disagree": 0}, "mean_difference": -0.0133, "mean_absolute_difference_as_percent_of_the_mean_size": 3.5, "mean_absolute_difference_in_changes_between_members_as_percent_of_their_mean_size": 30.0}}}, {"quantity": "the segregation energy from a deep layer to the lowest site in the second outermost layer of the atoms that it replaces, with any cover left in place, in eV", "methods_and_checks": ["Plane-wave PAW DFT on slabs in the DFT code, with no zero-point terms. The structures were relaxed with r²SCAN+rVV10, and any other method is a single point on those. This sort of step missed our check against measurements. Against 6 measured segregation enthalpies on Si(001) and Ge(001), r²SCAN+rVV10 was off by 0.29 eV on average (53% of their mean size), and too low in 4. On the same structures the error was 0.30 eV (53%) in HSE06-D3(BJ), 0.26 eV (47%) in rev-vdW-DF2, 0.28 eV (51%) in RPBE. Of 9 differences over 0.3 eV between those cases, r²SCAN+rVV10 had the right sign in 8, and was off by 0.39 eV (72%) on average. The references are all one laboratory's, from growth that may not have reached equilibrium, and no compound was checked. RPBE has no dispersion term, so can put a state that dispersion binds, as it does a large adsorbed molecule, far too high. The methods' agreement is therefore also counted without it. "], "members": [{"member": "(001)-β2(2×4)", "r²SCAN+rVV10": -0.44, "HSE06-D3(BJ)": -0.41, "rev-vdW-DF2": -0.38, "RPBE": -0.38}, {"member": "(110)", "r²SCAN+rVV10": -0.05, "HSE06-D3(BJ)": -0.03, "rev-vdW-DF2": -0.05, "RPBE": -0.05, "ωB97M-V": -0.03}, {"member": "(111)B-2×2", "r²SCAN+rVV10": -0.23, "HSE06-D3(BJ)": -0.2, "rev-vdW-DF2": -0.22, "RPBE": -0.19}], "agreement": {"margin": 0.03, "all methods but RPBE": {"on_each_member's_sign": {"agree": 2, "disagree": 0, "too_close_to_tell": 1}, "on_each_pair's_order": {"agree": 3, "disagree": 0}}, "all methods": {"on_each_member's_sign": {"agree": 2, "disagree": 0, "too_close_to_tell": 1}, "on_each_pair's_order": {"agree": 3, "disagree": 0}}, "HSE06-D3(BJ) against r²SCAN+rVV10": {"on_each_member's_sign": {"agree": 2, "disagree": 0, "too_close_to_tell": 1}, "on_each_pair's_order": {"agree": 3, "disagree": 0}, "mean_difference": 0.0267, "mean_absolute_difference_as_percent_of_the_mean_size": 11.1, "mean_absolute_difference_in_changes_between_members_as_percent_of_their_mean_size": 2.6}, "rev-vdW-DF2 against r²SCAN+rVV10": {"on_each_member's_sign": {"agree": 3, "disagree": 0}, "on_each_pair's_order": {"agree": 3, "disagree": 0}, "mean_difference": 0.0233, "mean_absolute_difference_as_percent_of_the_mean_size": 9.7, "mean_absolute_difference_in_changes_between_members_as_percent_of_their_mean_size": 15.4}, "RPBE against r²SCAN+rVV10": {"on_each_member's_sign": {"agree": 3, "disagree": 0}, "on_each_pair's_order": {"agree": 3, "disagree": 0}, "mean_difference": 0.0333, "mean_absolute_difference_as_percent_of_the_mean_size": 13.9, "mean_absolute_difference_in_changes_between_members_as_percent_of_their_mean_size": 15.4}}}]}